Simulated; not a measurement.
{"formula": "Mo2CoB2", "space_group": "Immm", "property": "surface energy and work function", "of": {"face": "(0 0 1)", "termination": "half a plane of CoB2, with Mo at 1.42 Å beneath it as cut"}, "method": {"name": "r²SCAN on a slab", "program": "dft", "known_error": "In our r²SCAN tests, work functions were 0.2 eV too low on average and up to 0.7 (37 faces of 16 crystals), and five elements' mean surface energies within 21% of measurement; compounds' are untested."}, "notes": ["The slab has no spin, so any moment that Co would take up at the face is left out.", "The surface stress is rough: in our test on one face of a metal, it went from 0.8 to 1.9 N/m with the mesh and the thickness.", "The cut leaves half of one plane on each side, and a face that ends in a whole plane can have very different values.", "The cut breaks 41.9 Mo–B (2.32 to 2.50 Å), 27.9 Mo–Co (2.64 to 2.68 Å), 7.0 B–B (1.87 Å) and 7.0 Mo–Mo (2.84 Å) bonds per nm², for the two new faces together.", "The slab is bare and stoichiometric. A learned potential (PET-OMat) chose its cut and starting positions, from which r²SCAN relaxed it. A reconstruction may have been missed, and no other thickness was tried."], "values": {"surface_energy_J_per_m2": 3.74, "work_function_eV": 5.25, "tensile_surface_stress_averaged_over_directions_N_per_m": 3.1, "outer_atoms_move_out_from_slab_middle_A": {"B": -0.26, "Co": -0.04}}, "structure": {"cell": {"a": 3.154, "b": 4.538, "c": 7.08}, "sites": [["Mo", "4i", 0, 0, 0.2993], ["Co", "2b", 0, 0.5, 0.5], ["B", "4g", 0, 0.2943, 0]], "relaxed_in": "r²SCAN", "starting_structure": "a calculated one from the Materials Project", "slab": {"atoms": 40, "thickness_A": 14.2, "surface_cell": {"a": 3.15, "b": 9.08, "gamma": 90.0}}}, "ground_state": {"method": "r²SCAN", "program": "dft", "energy_above_hull_meV_per_atom": 0, "magnetic_order": "none"}, "notes_on_the_results": {"notes": ["Another cut of this face gives 3.75 J/m², as the mean of its two sides.", "Another cut of this face gives 3.91 J/m², as the mean of its two sides."]}, "run_times": {"this_property": ["The learned potential PET-OMat, first guess at the structure, which DFT may not use (5 atoms): 10 s on 4 vCPUs (Intel Xeon).", "The learned potential PET-OMat, screening and relaxations of candidate slabs, 3 runs (at most 112 atoms): from 27 s (1 face) to 82 s (12 faces) on 16 vCPUs, summing to 2.3 min.", "r²SCAN relaxation in a fixed cell, 6 runs (cell with vacuum): from 34 s (30 atoms, 63 k-points, 5 steps) to 61 s (40 atoms, 54 k-points, 5 steps) on 16 vCPUs, summing to 4.2 min.", "r²SCAN single point, 9 runs: from 24 s (20 atoms, 324 k-points, cell with vacuum) to 69 s (40 atoms, 117 k-points, cell with vacuum) on 16 vCPUs (AMD EPYC), summing to 5.8 min.", "r²SCAN single point, 2 runs (5 atoms): 54 s (4,160 k-points) and 57 s (4,104 k-points) on 4 vCPUs (AMD EPYC).", "Together these used 3.4 vCPU-hours.", "These runs were for 6 cuts of its faces together."]}}